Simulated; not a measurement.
{"formula": "Mg6RhBi2", "space_group": "P-62m", "property": "Bader charges", "method": {"name": "r²SCAN, with Bader's analysis of the density", "program": "our DFT code", "known_error": "In our tests on over 100 crystals, our DFT code's and VASP's mean charges of an element differed by 0.01 e in the median, and by about 0.3 e at most, in perchlorates, where our DFT code's match a calculation with all the electrons."}, "notes": ["A Bader charge is not an oxidation state: in a salt it's usually smaller, and in an alloy it also counts how the atoms share the space.", "Our own script averages the atoms' charges, and gives any maximum of the density on a bond between two like atoms of a non-metal or metalloid to those atoms.", "Electrons between the atoms, as in an electride, count as an atom's unless the density has a maximum there.", "The values leave out spin–orbit coupling."], "structure": {"cell": {"a": 7.509, "c": 4.21}, "sites": [["Mg", "3f", 0.3612, 0, 0], ["Mg", "3g", 0.7706, 0, 0.5], ["Rh", "1a", 0, 0, 0], ["Bi", "2d", "1/3", "2/3", 0.5]], "relaxed_in": "r²SCAN", "starting_structure": "a calculated one from the Alexandria database"}, "values": {"mean_charges_e": {"Mg": 1.47, "Rh": -4.31, "Bi": -2.27}, "mean_basin_volumes_Å3": {"Mg": 7.9, "Rh": 52.6, "Bi": 52.6}}, "ground_state": {"method": "r²SCAN", "program": "our DFT code", "energy_above_hull_meV_per_atom": 42, "magnetic_order": "none"}, "notes_on_the_results": {"notes": ["The remaining notes are on the crystal's structure and ground state.", "Another structure of this formula, one from Alexandria in space group P-62m too, with much the same sites, lies 13 meV per atom below the crystal."]}, "run_times": {"this_property": ["Our DFT code, r²SCAN single point with Bader charges (9 atoms, 588 k-points): 32 s on 4 vCPUs (AMD EPYC)."]}}